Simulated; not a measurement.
{"series": "the step H in the O vacancy → the vacancy + H on a nearby anion, in a cell of charge +1, at the O vacancy of amorphous HfO₂ in a stack of HfO₂/SiO₂ on Si(110), by its depth at interface 2, the first interface of SiO₂ with HfO₂", "what_changes": "its depth, and with it the local bonds and strain, which differ from site to site", "about": "These values are gathered from the members' own records, and the series may have further members that aren't given here. A pair of members is compared in the methods that have both. The methods disagree on it if two put it in opposite orders, each by more than any stated margin, and it's otherwise too close to tell if one is within that margin. Signs are counted likewise. A percentage is null where the mean size is within the margin. Agreement between methods doesn't show that they're right.", "quantities": [{"quantity": "the barrier from the start, in eV", "methods_and_checks": ["Plane-wave PAW DFT, with waves that fade out about a cutoff of 510 eV and end at 561, the one k-point (¼, ¼, ¼) and 0.01 eV of Gaussian smearing. A learned potential proposed each route, and r²SCAN and HSE06 each relaxed its ends and its elastic band, unless a member's note says otherwise. The other hybrids are single points on HSE06's path, and the other functionals on r²SCAN's. Each member has its own lowest route, so the partner atoms can differ, as well as what the series changes. A route has a start and an end. Each is this route's own local minimum, with the reactants or the products side by side, and their lowest form can lie well under it. Against 10 measured activation energies of H₂'s reaction with dangling bonds and of the H's loss, with zero-point terms, HSE06 was 0.35 eV off on average (16% of their size). That missed our marks, but beat predicting no change between like cases. The others' mean misses were: HISS 0.36 eV (17%), r²SCAN 0.39 eV (18%). At the Si and Ge of a channel, its barriers counted from H₂ in the gas were on average 0.33 eV too low (21%), and its energies to free an H atom 0.48 eV too high (18%). Some of the measured barriers count from H₂ dissolved in the oxide, which could move that first error by 0.1 eV (6%) either way. Those are all in Si, SiGe, SiC or SiO₂, and no other material's, passivant's or step's energy was checked."], "members": [{"member": "at a depth of 0.1 Å (O202, which was bonded to two Hf and one Si)", "note": "In HSE06 and r²SCAN the program warned that an end may lie above its minimum, which would make the barrier from it too low. In r²SCAN the path dips at least 0.06 eV under its end on that side of the top, so the barrier from that dip is higher. The two paths differ in whether O174–Hf241 changes, so some of the functionals' spread may come from that.", "HSE06": 3.52, "HISS": 3.83, "r²SCAN": 3.48}, {"member": "at a depth of 0.9 Å (O219, which was bonded to three Hf)", "note": "In r²SCAN another route's end, with the products placed otherwise, lies 0.06 eV under this one's, so the barrier from there is that much higher.", "HSE06": 3.13, "HISS": 3.38, "r²SCAN": 3.17}, {"member": "at a depth of 1.5 Å (O242, which was bonded to three Hf)", "HSE06": 2.42, "HISS": 2.59, "r²SCAN": 2.47}, {"member": "at a depth of 4.8 Å (O183, which was bonded to three Hf)", "note": "In r²SCAN another route's end, with the products placed otherwise, lies 0.11 eV under this one's, so the barrier from there is that much higher.", "HSE06": 2.81, "HISS": 3.02, "r²SCAN": 2.86}], "agreement": {"margin": 0.05, "all methods": {"on_each_member's_sign": {"agree": 4, "disagree": 0}, "on_each_pair's_order": {"agree": 6, "disagree": 0}}, "HISS against HSE06": {"on_each_member's_sign": {"agree": 4, "disagree": 0}, "on_each_pair's_order": {"agree": 6, "disagree": 0}, "mean_difference": 0.235, "mean_absolute_difference_as_percent_of_the_mean_size": 7.9, "mean_absolute_difference_in_changes_between_members_as_percent_of_their_mean_size": 12.7}, "r²SCAN against HSE06": {"on_each_member's_sign": {"agree": 4, "disagree": 0}, "on_each_pair's_order": {"agree": 6, "disagree": 0}, "mean_difference": 0.025, "mean_absolute_difference_as_percent_of_the_mean_size": 1.5, "mean_absolute_difference_in_changes_between_members_as_percent_of_their_mean_size": 7.7}}}, {"quantity": "the reverse barrier, in eV", "methods_and_checks": ["Plane-wave PAW DFT, with waves that fade out about a cutoff of 510 eV and end at 561, the one k-point (¼, ¼, ¼) and 0.01 eV of Gaussian smearing. A learned potential proposed each route, and r²SCAN and HSE06 each relaxed its ends and its elastic band, unless a member's note says otherwise. The other hybrids are single points on HSE06's path, and the other functionals on r²SCAN's. Each member has its own lowest route, so the partner atoms can differ, as well as what the series changes. A route has a start and an end. Each is this route's own local minimum, with the reactants or the products side by side, and their lowest form can lie well under it. Against 10 measured activation energies of H₂'s reaction with dangling bonds and of the H's loss, with zero-point terms, HSE06 was 0.35 eV off on average (16% of their size). That missed our marks, but beat predicting no change between like cases. The others' mean misses were: HISS 0.36 eV (17%), r²SCAN 0.39 eV (18%). At the Si and Ge of a channel, its barriers counted from H₂ in the gas were on average 0.33 eV too low (21%), and its energies to free an H atom 0.48 eV too high (18%). Some of the measured barriers count from H₂ dissolved in the oxide, which could move that first error by 0.1 eV (6%) either way. Those are all in Si, SiGe, SiC or SiO₂, and no other material's, passivant's or step's energy was checked."], "members": [{"member": "at a depth of 0.1 Å (O202, which was bonded to two Hf and one Si)", "note": "In HSE06 and r²SCAN the program warned that an end may lie above its minimum, which would make the barrier from it too low. In r²SCAN the path dips at least 0.06 eV under its end on that side of the top, so the barrier from that dip is higher. The two paths differ in whether O174–Hf241 changes, so some of the functionals' spread may come from that.", "HSE06": 1.16, "HISS": 1.28, "r²SCAN": 1.05}, {"member": "at a depth of 0.9 Å (O219, which was bonded to three Hf)", "note": "In r²SCAN another route's end, with the products placed otherwise, lies 0.06 eV under this one's, so the barrier from there is that much higher.", "HSE06": 1.37, "HISS": 1.54, "r²SCAN": 1.29}, {"member": "at a depth of 1.5 Å (O242, which was bonded to three Hf)", "HSE06": 0.36, "HISS": 0.46, "r²SCAN": 0.27}, {"member": "at a depth of 4.8 Å (O183, which was bonded to three Hf)", "note": "In r²SCAN another route's end, with the products placed otherwise, lies 0.11 eV under this one's, so the barrier from there is that much higher.", "HSE06": 0.26, "HISS": 0.33, "r²SCAN": 0.16}], "agreement": {"margin": 0.05, "all methods": {"on_each_member's_sign": {"agree": 4, "disagree": 0}, "on_each_pair's_order": {"agree": 6, "disagree": 0}}, "HISS against HSE06": {"on_each_member's_sign": {"agree": 4, "disagree": 0}, "on_each_pair's_order": {"agree": 6, "disagree": 0}, "mean_difference": 0.115, "mean_absolute_difference_as_percent_of_the_mean_size": 14.6, "mean_absolute_difference_in_changes_between_members_as_percent_of_their_mean_size": 7.7}, "r²SCAN against HSE06": {"on_each_member's_sign": {"agree": 4, "disagree": 0}, "on_each_pair's_order": {"agree": 6, "disagree": 0}, "mean_difference": -0.095, "mean_absolute_difference_as_percent_of_the_mean_size": 12.1, "mean_absolute_difference_in_changes_between_members_as_percent_of_their_mean_size": 2.4}}}, {"quantity": "the reaction energy, in eV", "methods_and_checks": ["Plane-wave PAW DFT, with waves that fade out about a cutoff of 510 eV and end at 561, the one k-point (¼, ¼, ¼) and 0.01 eV of Gaussian smearing. A learned potential proposed each route, and r²SCAN and HSE06 each relaxed its ends and its elastic band, unless a member's note says otherwise. The other hybrids are single points on HSE06's path, and the other functionals on r²SCAN's. Each member has its own lowest route, so the partner atoms can differ, as well as what the series changes. A route has a start and an end. Each is this route's own local minimum, with the reactants or the products side by side, and their lowest form can lie well under it. Against 10 measured activation energies of H₂'s reaction with dangling bonds and of the H's loss, with zero-point terms, HSE06 was 0.35 eV off on average (16% of their size). That missed our marks, but beat predicting no change between like cases. The others' mean misses were: HISS 0.36 eV (17%), r²SCAN 0.39 eV (18%). At the Si and Ge of a channel, its barriers counted from H₂ in the gas were on average 0.33 eV too low (21%), and its energies to free an H atom 0.48 eV too high (18%). Some of the measured barriers count from H₂ dissolved in the oxide, which could move that first error by 0.1 eV (6%) either way. Those are all in Si, SiGe, SiC or SiO₂, and no other material's, passivant's or step's energy was checked."], "members": [{"member": "at a depth of 0.1 Å (O202, which was bonded to two Hf and one Si)", "note": "In HSE06 and r²SCAN the program warned that an end may lie above its minimum, which would make the barrier from it too low. In r²SCAN the path dips at least 0.06 eV under its end on that side of the top, so the barrier from that dip is higher. The two paths differ in whether O174–Hf241 changes, so some of the functionals' spread may come from that.", "HSE06": 2.36, "HISS": 2.55, "r²SCAN": 2.43}, {"member": "at a depth of 0.9 Å (O219, which was bonded to three Hf)", "note": "In r²SCAN another route's end, with the products placed otherwise, lies 0.06 eV under this one's, so the barrier from there is that much higher.", "HSE06": 1.76, "HISS": 1.84, "r²SCAN": 1.88}, {"member": "at a depth of 1.5 Å (O242, which was bonded to three Hf)", "HSE06": 2.06, "HISS": 2.12, "r²SCAN": 2.2}, {"member": "at a depth of 4.8 Å (O183, which was bonded to three Hf)", "note": "In r²SCAN another route's end, with the products placed otherwise, lies 0.11 eV under this one's, so the barrier from there is that much higher.", "HSE06": 2.54, "HISS": 2.7, "r²SCAN": 2.69}], "agreement": {"margin": 0.05, "all methods": {"on_each_member's_sign": {"agree": 4, "disagree": 0}, "on_each_pair's_order": {"agree": 6, "disagree": 0}}, "HISS against HSE06": {"on_each_member's_sign": {"agree": 4, "disagree": 0}, "on_each_pair's_order": {"agree": 6, "disagree": 0}, "mean_difference": 0.123, "mean_absolute_difference_as_percent_of_the_mean_size": 5.6, "mean_absolute_difference_in_changes_between_members_as_percent_of_their_mean_size": 17.8}, "r²SCAN against HSE06": {"on_each_member's_sign": {"agree": 4, "disagree": 0}, "on_each_pair's_order": {"agree": 6, "disagree": 0}, "mean_difference": 0.12, "mean_absolute_difference_as_percent_of_the_mean_size": 5.5, "mean_absolute_difference_in_changes_between_members_as_percent_of_their_mean_size": 9.8}}}]}